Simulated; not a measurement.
{"formula": "C9H12BrNO3S", "space_group": "P-1", "property": "electric field gradients and quadrupole couplings", "method": {"name": "r²SCAN+rVV10", "program": "dft", "known_error": "In our tests on 74 crystals, 83 quadrupole couplings of various elements lay typically 10% from the measured ones, and within 25% four times in five, though small ones can be far off."}, "notes": ["The gradients are for atoms at rest. Vzz is the tensor's principal value of largest size. A coupling is the size of eQVzz/h, for the isotope's tabulated quadrupole moment Q (Stone, IAEA, INDC(NDS)-0833, 2021). A site's number counts its element's sites in the structure's order.", "Our tests had no ²H, and no ¹⁴N in a molecule. Where water or a CH₃, NH₃ or NH₄ group turns, a measured coupling is an average, and can be far smaller.", "The remaining notes are on the crystal's structure and ground state.", "In a crystal of molecules, the gap in r²SCAN+rVV10 was typically 35 to 45% narrower than by G₀W₀ in our tests."], "caution": "Some of these results are doubtful; see the notes after them.", "structure": {"cell": {"a": 5.687, "b": 9.523, "c": 10.565, "alpha": 114.96, "beta": 89.65, "gamma": 99.74}, "sites": [["C", "2i", 0.0483, 0.2613, 0.2052], ["C", "2i", 0.0218, 0.6011, 0.7605], ["C", "2i", 0.1728, 0.8503, 0.7935], ["C", "2i", 0.2078, 0.0281, 0.8637], ["C", "2i", 0.2414, 0.8027, 0.638], ["C", "2i", 0.267, 0.7123, 0.1165], ["C", "2i", 0.2867, 0.6289, 0.7407], ["C", "2i", 0.3196, 0.6445, 0.6], ["C", "2i", 0.4285, 0.945, 0.6566], ["H", "2i", 0.087, 0.5125, 0.2621], ["H", "2i", 0.0394, 0.0709, 0.8874], ["H", "2i", 0.227, 0.2351, 0.1926], ["H", "2i", 0.1524, 0.7754, 0.1956], ["H", "2i", 0.214, 0.5473, 0.5113], ["H", "2i", 0.197, 0.5861, 0.0709], ["H", "2i", 0.321, 0.0738, 0.9612], ["H", "2i", 0.2853, 0.7523, 0.0336], ["H", "2i", 0.4583, 0.9578, 0.5604], ["H", "2i", 0.3946, 0.5546, 0.7594], ["H", "2i", 0.4022, 0.0649, 0.3012], ["H", "2i", 0.5076, 0.6522, 0.5774], ["O", "2i", 0.2999, 0.351, 0.9023], ["O", "2i", 0.3599, 0.7931, 0.8392], ["O", "2i", 0.4849, 0.276, 0.6737], ["N", "2i", 0.3238, 0.0747, 0.7579], ["S", "2i", 0.4482, 0.258, 0.8017], ["Br", "2i", 0.0289, 0.2099, 0.4846]], "relaxed_in": "r²SCAN+rVV10", "starting_structure": "a measured one from the Crystallography Open Database"}, "values": {"sites": {"C1": {"Vzz_1e21_V_per_m2": 2.3, "asymmetry": 0.82}, "C2": {"Vzz_1e21_V_per_m2": 2.87, "asymmetry": 0.53}, "C3": {"Vzz_1e21_V_per_m2": 3.32, "asymmetry": 0.29}, "C4": {"Vzz_1e21_V_per_m2": 3.11, "asymmetry": 0.3}, "C5": {"Vzz_1e21_V_per_m2": 3.68, "asymmetry": 0.13}, "C6": {"Vzz_1e21_V_per_m2": 2.09, "asymmetry": 0.08}, "C7": {"Vzz_1e21_V_per_m2": 4.01, "asymmetry": 0.33}, "C8": {"Vzz_1e21_V_per_m2": -1.31, "asymmetry": 0.96}, "C9": {"Vzz_1e21_V_per_m2": 2.98, "asymmetry": 0.5}, "H1": {"Vzz_1e21_V_per_m2": 2.91, "asymmetry": 0.03, "isotope": "2H", "quadrupole_coupling_size_MHz": 0.201, "highest_NQR_line_MHz": 0.152}, "H2": {"Vzz_1e21_V_per_m2": 2.75, "asymmetry": 0.06, "isotope": "2H", "quadrupole_coupling_size_MHz": 0.19, "highest_NQR_line_MHz": 0.145}, "H3": {"Vzz_1e21_V_per_m2": 2.89, "asymmetry": 0.05, "isotope": "2H", "quadrupole_coupling_size_MHz": 0.2, "highest_NQR_line_MHz": 0.152}, "H4": {"Vzz_1e21_V_per_m2": 2.78, "asymmetry": 0.03, "isotope": "2H", "quadrupole_coupling_size_MHz": 0.192, "highest_NQR_line_MHz": 0.145}, "H5": {"Vzz_1e21_V_per_m2": 2.79, "asymmetry": 0.01, "isotope": "2H", "quadrupole_coupling_size_MHz": 0.193, "highest_NQR_line_MHz": 0.145}, "H6": {"Vzz_1e21_V_per_m2": 2.75, "asymmetry": 0.04, "isotope": "2H", "quadrupole_coupling_size_MHz": 0.19, "highest_NQR_line_MHz": 0.144}, "H7": {"Vzz_1e21_V_per_m2": 2.59, "asymmetry": 0.06, "isotope": "2H", "quadrupole_coupling_size_MHz": 0.179, "highest_NQR_line_MHz": 0.137}, "H8": {"Vzz_1e21_V_per_m2": 2.66, "asymmetry": 0.03, "isotope": "2H", "quadrupole_coupling_size_MHz": 0.184, "highest_NQR_line_MHz": 0.139}, "H9": {"Vzz_1e21_V_per_m2": 2.88, "asymmetry": 0.03, "isotope": "2H", "quadrupole_coupling_size_MHz": 0.199, "highest_NQR_line_MHz": 0.15}, "H10": {"Vzz_1e21_V_per_m2": 2.72, "asymmetry": 0.05, "isotope": "2H", "quadrupole_coupling_size_MHz": 0.188, "highest_NQR_line_MHz": 0.144}, "H11": {"Vzz_1e21_V_per_m2": 2.61, "asymmetry": 0.06, "isotope": "2H", "quadrupole_coupling_size_MHz": 0.18, "highest_NQR_line_MHz": 0.138}, "H12": {"Vzz_1e21_V_per_m2": 2.72, "asymmetry": 0.02, "isotope": "2H", "quadrupole_coupling_size_MHz": 0.188, "highest_NQR_line_MHz": 0.142}, "O1": {"Vzz_1e21_V_per_m2": 11.8, "asymmetry": 0.18, "isotope": "17O", "quadrupole_coupling_size_MHz": 7.32, "highest_NQR_line_MHz": 2.18}, "O2": {"Vzz_1e21_V_per_m2": -19.4, "asymmetry": 0.68, "isotope": "17O", "quadrupole_coupling_size_MHz": 12.0, "highest_NQR_line_MHz": 3.34}, "O3": {"Vzz_1e21_V_per_m2": 11.7, "asymmetry": 0.24, "isotope": "17O", "quadrupole_coupling_size_MHz": 7.23, "highest_NQR_line_MHz": 2.14}, "N": {"Vzz_1e21_V_per_m2": -12.0, "asymmetry": 0.06, "isotope": "14N", "quadrupole_coupling_size_MHz": 5.95, "highest_NQR_line_MHz": 4.55}, "S": {"Vzz_1e21_V_per_m2": 4.48, "asymmetry": 0.29, "isotope": "33S", "quadrupole_coupling_size_MHz": 7.51, "highest_NQR_line_MHz": 3.81}, "Br": {"Vzz_1e21_V_per_m2": 73.1, "asymmetry": 0.04, "Vzz_axis": "towards a neighbouring C", "isotope": "79Br", "quadrupole_coupling_size_MHz": 546, "highest_NQR_line_MHz": 273}}}, "ground_state": {"method": "r²SCAN+rVV10", "program": "dft", "energy_above_hull_meV_per_atom": 305, "magnetic_order": "none"}, "notes_on_the_results": {"notes": ["By Löwdin's projections, Br's p orbital along the axis of Vzz holds 1.22 electrons, and the two across it 1.95 each on average. These counts move charge from anions to cations, so they compare only between sites with like neighbours, and to about 0.03 electron. In our tests such counts followed large changes of a gradient, but not always those of about 10%.", "Where the asymmetry is near 1, Vzz's sign and axis say little.", "The remaining notes are on the crystal's structure and ground state.", "Its volume ends 8% smaller than in the measured structure from which it began. The calculation leaves out thermal and zero-point expansion."]}, "run_times": {"this_property": ["r²SCAN+rVV10 single point with electric field gradients (54 atoms, 84 k-points): 17 s on 16 vCPUs (AMD EPYC).", "r²SCAN+rVV10 single point (54 atoms, 84 k-points): 29 s on 16 vCPUs (AMD EPYC).", "Together these used 12 vCPU-minutes."]}}